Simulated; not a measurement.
{"formula": "AgCu2TaSe4", "space_group": "P-42m", "property": "point defect", "of": {"defect": "Sm on Ag's site"}, "method": {"name": "HSE06 supercell at one k-point, with the atoms held where r²SCAN+rVV10 left them after a search in PBEsol, and corrected for its size, with the 4f electrons of Sm held in the core, as many as Sm³⁺ has", "program": "VASP 6.6.1, with our DFT code for the band gap and the permittivities, and pydefect 0.10.1 for the correction", "known_error": "This sort of defect wasn't checked systematically, but donors' levels deeper than 0.1 eV were 0.3 eV from measured ones on average, and anion vacancies' 0.5 eV; any level at which the 4f shell of Sm gains or loses an electron is missing, and so is any charge that needs one."}, "notes": ["Charges from +2 to −2 were calculated, in a supercell of 48 atoms whose images lie 10.0 Å apart. There, at one mean-value k-point, away from Γ, VASP relaxed 22 defect structures with PBEsol, and then, with r²SCAN+rVV10, the best at each charge that the defect held. A relaxation stops, often at its first step in the second functional, once it is predicted to gain under 4 meV more in the first or 8 meV in the second, and that gain is counted. One that runs out of steps may have up to 50 meV left. The size correction (after Kumagai and Oba) uses a static permittivity of 6.1 to 6.7 by axis.", "The 4f electrons of Sm are held in the core, so any band edge, level or trapping that they would bring is left out.", "The remaining notes are on the crystal's structure and ground state.", "r²SCAN+rVV10 puts Cu's and Ag's filled d levels too high, so such a compound's gap is typically 0.6 to 1.1 eV too narrow, and can close."], "caution": "Some of these results are doubtful; see the notes after them.", "values": {"host_band_gap_eV": 2.31, "stable_charges": [2, 1, 0, -1], "transition_levels": [{"charges": "+2/+1", "above_valence_band_eV": 0.73, "below_conduction_band_eV": 1.58}, {"charges": "+1/0", "above_valence_band_eV": 1.57, "below_conduction_band_eV": 0.74}, {"charges": "0/-1", "above_valence_band_eV": 2.17, "below_conduction_band_eV": 0.14}]}, "structure": {"cell": {"a": 5.651, "c": 6.056}, "sites": [["Ag", "1a", 0, 0, 0], ["Cu", "2f", 0.5, 0, 0.5], ["Ta", "1c", 0, 0, 0.5], ["Se", "4n", 0.2555, 0.2555, 0.2748]], "relaxed_in": "r²SCAN+rVV10", "starting_structure": "a calculated one, made by putting other elements into a structure from the Materials Project or the Crystallography Open Database and relaxing it with the learned potential PET-OMat"}, "ground_state": {"method": "r²SCAN+rVV10", "program": "our DFT code", "energy_above_hull_meV_per_atom": 0, "magnetic_order": "none"}, "notes_on_the_results": {"notes": ["VASP then ran HSE06 on four of the defect's structures and on the perfect cell, with the atoms held. Those are the states that were stable in r²SCAN or might become so, and the hybrid hasn't tested any other charge. The valence-band top is the perfect cell's highest level, moved by r²SCAN's step from its k-point to the true top, and the gap of 2.3 eV is HSE06's by our DFT code. These values leave out spin–orbit coupling, which narrows the ground state's gap by 0.03 eV.", "As the Fermi level rises through the gap, the defect's charge goes from +2 to +1, then 0, then −1. (+2/+1) lies 0.73 eV above the valence-band top and 1.58 eV below the conduction-band bottom. (+1/0) lies 1.57 eV above the valence-band top and 0.74 eV below the conduction-band bottom. (0/−1) lies 2.17 eV above the valence-band top and 0.14 eV below the conduction-band bottom.", "Counting from the valence-band top, the study from r²SCAN+rVV10's energies, in the same gap, has (+2/+1) at 0.77 eV; (+1/0) at 1.54 eV; (0/−1) at 2.16 eV.", "At a charge of +2, it has 5 Se at 2.74 to 3.00 Å, 2 Cu at 3.16 Å and 1 Ta at 3.29 Å, where Ag had 4 Se at 2.63 Å and 2 Ta at 3.03 Å (of which 1 Ta is now 4.10 Å away and 1 Se is now 4.10 Å away), and lies 2.0 Å off the site. At a charge of +1, with one unpaired electron and 82% of the atoms' spin on one Ta and one Sm, it has 5 Se at 2.81 to 3.09 Å, 1 Ta at 3.11 Å and 2 Cu at 3.17 Å, where Ag had 4 Se at 2.63 Å and 2 Ta at 3.03 Å (of which 1 Ta is now 4.10 Å away and 1 Se is now 4.04 Å away), and lies 1.9 Å off the site. At a charge of 0, it has 4 Se at 2.81 Å and 2 Ta at 3.09 Å, where Ag had 4 Se at 2.63 Å and 2 Ta at 3.03 Å. At a charge of −1, with one unpaired electron and 85% of the atoms' spin on two Ta, it has 4 Se at 2.80 Å and 2 Ta at 3.14 Å, where Ag had 4 Se at 2.63 Å and 2 Ta at 3.03 Å.", "At a charge of +2 it has moved so far that it is really an interstitial beside a vacancy. Only the nearest neighbours are listed, so longer bonds may be left out."]}, "run_times": {"this_property": ["Our DFT code, r²SCAN single point, 2 runs (8 atoms): 6 s (48 k-points) and 15 s (192 k-points) on 4 vCPUs (AMD EPYC).", "Our DFT code, r²SCAN single point with band energies, 2 runs (8 atoms, 48 k-points): 6 s (bands at 13 k-points) and 16 s (bands at 41 k-points) on 4 vCPUs (AMD EPYC).", "Our DFT code, HSE06 single point with band energies (8 atoms, 54 k-points, bands at 8 k-points): 92 s on 16 vCPUs (Intel Xeon).", "Our DFT code, r²SCAN single point with band energies (8 atoms, 5×5×5 k-mesh, bands at 4 k-points): 7 s on 4 vCPUs (AMD EPYC).", "Our DFT code, r²SCAN DFPT Γ-point phonons, permittivity and Born charges with their ground state (8 atoms, 5×5×5 k-mesh, further k-points of its own for the field's response): 52 s on 16 vCPUs (Intel Xeon).", "pydefect, finite-size charge corrections, 23 runs: 2 to 3 s each on 4 vCPUs, summing to 53 s.", "Its runs, timed or not, include those on the perfect crystal, and the semilocal search for the defect's structures."]}}